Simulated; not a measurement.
{"film": "amorphous In–Zn oxide (In:Zn = 5:1)", "defect": "one added F", "series": "Added F atoms in amorphous In–Zn oxide (In:Zn = 5:1), from site to site", "method": "Plane-wave PAW DFT in our DFT code, at the one k-point (¼, ¼, ¼) and at the film's own fixed lattice. r²SCAN found the structures, with the middle of a smooth cutoff at 330 eV in the searches and then at 540 eV. HSE06, DD-PBE0 and HISS are single points at those structures, at 510 eV. DD-PBE0 has 1/ε∞ = 0.244 of exact exchange, by the film's calculated ε∞, and HISS is a double range-separated hybrid. An even number of electrons was relaxed without spin, and then tested for a lower magnetic state in r²SCAN, but not in the hybrids. \"HSE06, relaxed\" is no single point, but has each structure converged again in HSE06. At each charge DFT relaxed starting structures about the site. Where a first round of those gave a form of the wanted sort, with an even number of electrons, a learned potential proposed more. The lowest form of that sort was taken, which needn't be the lowest in the cell. Where hops were searched, it then settled, step by step, into any lower minimum that it reaches with its charge kept, either over less than 0.2 eV or, if that minimum is no hop away, by a way no higher than its lowest hop. The film wasn't annealed about it. Only the ion F⁻ was searched, between the film's atoms or in the place of an O that it pushes out. The first starts lay within about 3.5 Å of the chosen O, and were followed wherever they relaxed to. A formation energy has the Fermi level at the same method's conduction edge, counts F from ½F₂ at rest, and has Kumagai and Oba's correction for a charge's images. The edges are from a 2×2×2 mesh through Γ. Electrons that spread over more than a quarter of the atoms are the band's, and give no value. Atoms' charges and spins, lengths and harmonic wavenumbers are r²SCAN's, the last with all but the defect's own atoms held. A free energy adds the ideal gases, those atoms' modes and an O₂'s spin states, less the chosen O's three modes for each O of the film that those atoms include or replace, and no other change in the film's vibrations or edges. To see whether the glass itself had relaxed, each of r²SCAN's forms was undone and relaxed, which can miss a gain. A form one hop away wasn't, and may include one. It's the end of a hop that was recorded, and others may end lower. In, Ga and Zn count as bonded to O, F or N within 2.65, 2.35 and 2.5 Å, and to Cl within 0.35 more. Two anions are bonded within 2.1 Å, or 2.3 with Cl. A metal's count of O leaves out an added O₂. Its bond to O is broken or made if it passes that length by 0.15 Å on both sides. Coordinates are in Å from the middle of the defect's anions, or from the O that has most of a lone hole, as are a form's distances to the chosen site and to other forms. The film's change leaves out any atom that is added or taken out, with its bonds.", "film's_making": "The film is modelled by 7 cubic, periodic and stoichiometric cells of 174 atoms, with no surface and no hydrogen of their own. A learned potential cooled each from a melt, at 30 K/ps from 1,900 to 700 K, at no pressure. Most compositions were cooled more slowly, but those like this one then tend to crystallise. 1 more of this film's cells was dropped for beginning to crystallise. r²SCAN relaxed the cells to zero pressure, though a cube keeps a shear stress of about 1 GPa, and aged them: it put a vacancy (neutral, and +2) or a proton at each O, or a hydride beside each metal atom, relaxed, undid that and relaxed again, and kept any form that was over 0.04 eV lower with no O–O or metal–metal bond. A wider search can still find lower ones. A sputtered or ALD film isn't made so, and its structure may differ.", "known_errors": "At 30 sites of ten such defects in three compositions, r²SCAN's search was repeated with up to twice the starts and other random shakes. Of their 55 forms, 51 kept their energy within 0.05 eV. The other four differed by 0.3 to 0.5 eV (20 to 35% of r²SCAN's mean gap), two each way, so a search can miss a lower form. In cells four times as large, relaxed again in r²SCAN at the lower cutoff and with no new search, 55 formation energies moved by 0.13 eV, and 39 levels by 0.12 (root mean squares; both about 9% of that gap). Those of charged added O, of two holes and of two trapped electrons moved by up to 0.5. At the same structures, 16 r²SCAN levels differed in VASP by 0.04 eV, and 47 formation energies by 0.08 (root mean squares; 3 and 6% of that gap).", "lab_check": "No energy or level of this defect in an amorphous film was compared with a measurement, so those and their trends with composition are unchecked. In crystals, the enthalpies of making ZnF₂ and GaF₃ from their metals' oxides and F₂, with O₂ given off, were compared with measured ones, at 298 K and with r²SCAN's harmonic modes. HSE06's were 2.5% off (0.05 eV for each F; a root mean square), within our bar of 0.2 eV, r²SCAN's and DD-PBE0's 3%, and HISS's 6%. HSE06's gap of amorphous InGaZnO₄ is 21% under measured ones, and DD-PBE0's and HISS's are 8 to 9% over.", "cell": {"atoms": "In60 Zn12 O102", "side_Å": 13.3, "film's_density_g/cm³": 6.63}, "site": "cell 1, site 151, an O that was chosen at random, apart from its cell's others", "cell's_gap_eV": {"r²SCAN": 0.87, "HSE06": 1.89, "DD-PBE0": 2.52, "HISS": 2.82, "HSE06, relaxed": 1.94}, "calculated_static_permittivity_in_the_correction": 15.4, "charges": [{"charge": "−1", "starting_structures": "45", "it_is": "a fluoride ion", "its_anions": [{"atom": "F", "its_metals_(and_how_many_O_each_has)": "In at 2.12 Å (5 O), In at 2.19 Å (6 O), In at 2.35 Å (5 O)", "Bader_charge_e": -0.8}], "from_the_chosen_site_Å": 4.58, "film's_change": {"furthest_move": "O by 0.21 Å"}, "atoms_within_3.5_Å_xyz": "F 0.00 0.00 0.00; In -1.93 0.75 -0.42; In 1.90 -0.58 -0.92; In 1.26 1.52 1.28; O 2.16 -0.50 1.30; O -2.21 -1.44 -0.14; O -0.62 2.56 0.47; O 0.95 -2.51 -0.31; O 2.02 1.68 -0.75; Zn 1.02 -2.03 1.67; O -1.20 1.69 -2.15; O -0.04 1.08 2.79; O 1.14 -0.21 -2.91; O -2.78 0.72 1.53; O -0.63 -1.81 2.84; In 0.45 3.12 -1.40; In -1.13 -3.26 -0.53", "its_own_atoms'_wavenumbers_cm⁻¹": [460, 276, 209], "formation_energy_eV": {"r²SCAN": -3.21, "HSE06": -3.13, "DD-PBE0": -3.42, "HISS": -3.87, "HSE06, relaxed": -3.17}, "of_which_the_images'_correction_in_r²SCAN_eV": 0.09, "to_add_for_a_free_energy_eV": {"against": "1 bar of F₂", "100 °C": 0.33, "250 °C": 0.46}}], "note_on_the_runs": "A run of rough relaxations has up to four, with the time of all and the steps of the longest.", "run_times": ["rough r²SCAN relaxations of a search, in our DFT code, 13 runs (174 to 175 atoms): 81 to 1,432 s each on 4 vCPUs (AMD EPYC, Intel Xeon).", "relaxations with a learned potential, and not DFT (175 atoms): 8 s on one shared H100.", "r²SCAN relaxation and single point, in our DFT code (175 atoms): 239 s on 8 vCPUs (AMD EPYC).", "single points in HSE06, DD-PBE0, HISS, with the search for lower states, in our DFT code (175 atoms): 42 s on one H100.", "HSE06 relaxation and single point, in our DFT code (175 atoms): 33 s on one H100.", "r²SCAN force constants by finite differences, in our DFT code, 2 runs (174 to 175 atoms): 276 to 594 s each on 8 vCPUs (AMD EPYC, Intel Xeon).", "the molecule F₂ in each method, with its modes, in our DFT code (2 atoms): 262 s on 8 vCPUs (AMD EPYC 9755).", "rough r²SCAN relaxations of a search, in our DFT code (174 atoms): 17 s on one H200.", "r²SCAN relaxation and single point, in our DFT code (174 atoms): 19 s on one H200.", "single points in HSE06, DD-PBE0, HISS, with the search for lower states, in our DFT code (174 atoms): 64 s on one H200.", "HSE06 relaxation and single point, in our DFT code (174 atoms): 21 s on one H200.", "single points in r²SCAN, HSE06, DD-PBE0, HISS, with the search for lower states, in our DFT code (174 atoms): 143 s on one H200.", "single points in HSE06, with the search for lower states, in our DFT code (174 atoms): 45 s on one H200."]}